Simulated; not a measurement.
{"step": "CH3OH* → CH2OH* + H*", "face": "C54-TiSi₂(131)", "about": "Part of a network of reactions for the thermal atomic layer deposition of TiSi2 on itself. The slab was cut from the crystal at rev-vdW-DF2's lattice (a = 4.805, b = 8.267, c = 8.541 Å), and is 7.5 Å thick, with its lowest 50% of atoms held and Si and Ti outermost. In rev-vdW-DF2 its surface energy is 10% above that of the lowest face that was tried, (111), at chemical potentials midway between those of the film's equilibria with its two neighbouring solids. In rev-vdW-DF2's tests of this slab with Cl, CO and an adatom, a finer k-mesh than the energies' moved an energy of adsorption by up to 0.01 eV (0.8%), a wider cell (where the site was the same) by 0.008 eV (0.5%), and more held layers by 0.01 eV (0.7%), where the percentages are of those energies' mean size. By rev-vdW-DF2's static energies this ending would take up more Si even at the film's Si-poor limit, so a lone fragment here binds to a face that would probably be partly covered. The film is taken to be this form of the crystal, though it may grow in another, or be amorphous.", "method": "Plane-wave PAW DFT in our DFT code. rev-vdW-DF2 made the structures and vibrations, from starts that learned potentials proposed, and r²SCAN+rVV10, optB88-vdW and RPBE are single points on those structures. optB88-vdW is close kin to rev-vdW-DF2, so their agreement shows little, and RPBE has no dispersion, so it binds large fragments too weakly. A star marks what is adsorbed. Each fragment is alone in its cell on a clean face, where a film that grows is crowded and rough. Energies are electronic, with no zero-point energy unless they say so. The slab is Ti24Si48, with its lowest 36 atoms held, in a cell of 1.11 nm² by 25 Å, with a dipole correction. Its k-mesh is 2×2 shifted for structures and 3×3 shifted for energies, which are extrapolated from a Gaussian smearing of 0.2 eV. Each energy had a search for lower electronic states. rev-vdW-DF2's also tested for a magnet, and the other methods have spin only where it found one. Wavenumbers are with the slab held still, so by the reduced mass the stretch of a bond to one of its atoms is too low, by up to about half where that atom is much the lighter. Reactants and products are each at their lowest found, and apart, from runs that aren't among those timed here. Free molecules and solids were relaxed in rev-vdW-DF2 too, in cells and meshes of their own, and each method has one cutoff for them and the slab. Atoms count as bonded within 1.22 times the sum of their covalent radii plus 0.1 Å, and hollows of different stacking aren't told apart.", "search": "The learned potential PET-MAD began 18 scans and 40 guesses with the bonds half made, and refined the lowest, which it also tried at 24 other places. Another learned potential climbed from 32 copies of the lowest tops. DFT tried 4 of the lowest paths, and a lower one may exist. Moves between sites and conformers are taken to be faster than the step. One calculator jumped between all these structures, which is the likely cause of any warning on its trajectory's energy.", "known_errors": ["Against 15 barriers of small molecules on Ru, Rh, Ir and NiAl, derived from measurements (three are those of functionals that match molecular beams, one of them RPBE), the mean absolute error was 0.41 eV (46% of the mean size) in rev-vdW-DF2, 0.50 (55%) in r²SCAN+rVV10, 0.35 (39%) in optB88-vdW and 0.16 (18%) in RPBE. On average rev-vdW-DF2 put the 7 from the gas 0.56 eV (77%) too low, the 5 splittings on the surface 0.29 eV (31%) too low and the 3 recombinations 0.28 eV (22%) too high. In rev-vdW-DF2, 29 differences between them of over 0.2 eV (0.87 on average) were 58% off, and 86% had the right sign. So rev-vdW-DF2 missed our pass mark (0.2 eV and 25%, with differences under 50% off and 85% right in sign). RPBE met it. Trends between faces are barely tested. No measured case had a halogen, a precursor or a large ligand, or was on Mo or a silicide.", "A random 162 steps were searched again on PET-MAD alone, about three times as hard and from another seed. In rev-vdW-DF2 its top was over 0.1 eV lower (about 14% of a typical barrier) in 24, and that much higher in 11. Only 10 of the lower ones were converged saddles that lead to the products, and those were at most 0.5 eV lower.", "As a test of the program alone, VASP made r²SCAN+rVV10 single points on the same structures for 1099 steps of smaller fragments without spin. Its barriers differed from our DFT code's by a mean 0.004 eV (0.6% of their mean size), and by at most 0.03."], "outcome": "The top is a saddle that was converged on DFT's forces, with a negative curvature along its mode. DFT relaxations from its two sides gave the structures before and after it. Those could stop at 0.05 eV/Å, so either may be a shelf and no true minimum.", "top_above_the_reactants_eV": {"rev-vdW-DF2": 1.05, "r²SCAN+rVV10": 1.14, "optB88-vdW": 1.12, "RPBE": 1.23, "range": "0.18 eV, 16% of their mean size (0.09 eV without RPBE)"}, "top_above_the_free_molecule_eV": {"rev-vdW-DF2": -0.27, "r²SCAN+rVV10": -0.3, "optB88-vdW": -0.25, "RPBE": 0.45, "range": "0.75 eV, 236% of their mean size (0.05 eV without RPBE)", "signs": "differ, but only by RPBE's"}, "reaction_energy_eV": {"rev-vdW-DF2": 0.36, "r²SCAN+rVV10": 0.37, "optB88-vdW": 0.38, "RPBE": 0.59, "range": "0.23 eV, 54% of their mean size (0.02 eV without RPBE)", "signs": "agree"}, "rates": {"about": "By transition-state theory, at kT/h over the highest in free energy of the top and the two sides, with no tunnelling, diffusion or count of equivalent paths. Where two fragments meet, a constant is per site, and is to be multiplied by both coverages. The adsorbate's atoms vibrate harmonically on a rigid slab, with imaginary modes and those under 50 cm⁻¹ raised to that, which understates the entropy of what is loosely bound.", "°C": [200, 300, 400], "forward": {"rev-vdW-DF2_zero_point_change_to_the_top_eV": -0.17, "rev-vdW-DF2_prefactor_over_the_top_at_300_°C_per_s": "3.5e+11", "log10_rate_constant_per_s": {"rev-vdW-DF2": [2.1, 3.8, 5.0], "r²SCAN+rVV10": [1.3, 3.1, 4.3], "optB88-vdW": [1.5, 3.2, 4.5], "RPBE": [0.3, 2.3, 3.7], "range": [1.8, 1.5, 1.3], "range_without_RPBE": [0.8, 0.7, 0.7]}}, "backward": {"rev-vdW-DF2_zero_point_change_to_the_top_eV": -0.03, "rev-vdW-DF2_prefactor_over_the_top_at_300_°C_per_s": "3.9e+12", "log10_rate_constant_per_s": {"rev-vdW-DF2": [5.5, 6.8, 7.7], "r²SCAN+rVV10": [4.8, 6.1, 7.1], "optB88-vdW": [5.1, 6.4, 7.3], "RPBE": [6.1, 7.2, 8.1], "range": [1.3, 1.1, 1.0], "range_without_RPBE": [0.7, 0.7, 0.6]}}, "from_the_gas": {"about": "Of an ideal gas that is trapped at every collision, and then either leaves or takes this step, on 15 sites a nm².", "collisions_per_site_and_s_at_10_Pa": [14000.0, 13000.0, 12000.0], "log10_chance_per_collision": {"rev-vdW-DF2": [-0.7, -1.2, -1.6], "r²SCAN+rVV10": [-0.4, -0.9, -1.3], "optB88-vdW": [-0.9, -1.4, -1.7], "RPBE": [-8.3, -7.6, -7.0], "range": [7.9, 6.7, 5.7], "range_without_RPBE": [0.5, 0.5, 0.4]}}}, "in_rev-vdW-DF2": {"apart": {"CH3OH*": "O to 1 Ti", "CH2OH*": "C to 1 Si; O to 1 Ti", "H*": "H to 2 Ti"}, "along_the_path": {"before": {"eV_against_the_top_on_the_structures_mesh": -1.05, "parting_C1–H2_Å": 1.1, "bonded": "O to 1 Ti"}, "top": {"eV_against_the_top_on_the_structures_mesh": 0.0, "parting_C1–H2_Å": 1.75, "bonded": "C to 1 Ti; H to 1 Si and 1 Ti; O to 1 Ti"}, "after": {"eV_against_the_top_on_the_structures_mesh": -0.02, "parting_C1–H2_Å": 2.04, "bonded": "C to 1 Ti; H to 1 Si and 1 Ti; O to 1 Ti"}}, "at_the_top": {"bonds_to_the_slab_Å": {"C1–Ti(s)": [2.2], "H2–Si(s)": [1.73], "H2–Ti(s)": [1.8], "O5–Ti(s)": [2.19]}, "own_bonds_Å": {"C1–H3": 1.09, "C1–H4": 1.09, "C1–O5": 1.43, "O5–H6": 0.99}, "bader_charge_e": -0.58, "bader_charges_e": {"C1": 0.2, "H2": -0.35, "H3": 0.05, "H4": 0.05, "O5": -1.08, "H6": 0.55}, "work_function_eV": {"clean": 4.38, "with_it": 4.16}, "d_band_centre_of_the_bonded_atoms_when_clean_eV": 0.95, "largest_move_of_a_slab_atom_Å": 0.15, "wavenumbers_cm-1": "246i 105 137 251 310 478 551 629 776 930 1045 1087 1284 1400 1431 2995 3092 3317", "structure_Å": "C1 0.00 0.00 2.19; H2 0.96 0.56 0.84; H3 -0.42 0.94 2.54; H4 0.85 -0.36 2.77; O5 -0.96 -1.06 2.07; H6 -1.87 -0.69 1.97; Ti(s) -0.23 -0.56 0.07; Si(s) 1.92 0.66 -0.59"}}, "notes": ["No barrier was sought between the gas and its adsorbed state."], "run_times": ["a search for a fragment's poses with the learned potential PET-MAD (78 atoms): 232 s on 16 vCPUs (AMD EPYC).", "a search for a step's saddles with the learned potential PET-MAD (78 atoms): 759 s on 16 vCPUs (Intel Xeon).", "rev-vdW-DF2 search for a saddle and its ends in our DFT code, with the learned potential PET-MAD choosing the steps, 2 runs (78 atoms): 277 to 621 s each on 16 vCPUs (AMD EPYC).", "rev-vdW-DF2 relaxation of a slab in our DFT code (72 atoms): 31 s on 16 vCPUs (AMD EPYC).", "rev-vdW-DF2 single point on a slab in our DFT code, with a search for lower electronic states, 3 runs (72 to 78 atoms): 14 to 768 s each on 16 vCPUs (AMD EPYC, Intel Xeon).", "r²SCAN+rVV10 single point on a slab in our DFT code, with a search for lower electronic states, 2 runs (72 to 78 atoms): 104 to 196 s each on 16 vCPUs (AMD EPYC, Intel Xeon).", "optB88-vdW single point on a slab in our DFT code, with a search for lower electronic states, 2 runs (72 to 78 atoms): 31 to 79 s each on 16 vCPUs (AMD EPYC, Intel Xeon).", "RPBE single point on a slab in our DFT code, with a search for lower electronic states, 2 runs (72 to 78 atoms): 40 to 71 s each on 16 vCPUs (Intel Xeon).", "searches for saddles and their ends with a learned potential, and not DFT (78 atoms): 26 s on one shared H100.", "rev-vdW-DF2 force constants of an adsorbate by finite differences in our DFT code (78 atoms): 486 s on 16 vCPUs (AMD EPYC)."]}